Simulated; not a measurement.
{"conductor": "IrAl (CsCl type)", "boundary": "Σ51 (117)[1-10] symmetric tilt boundary", "disorientation_deg": 22.8, "series": ["The resistance of grain boundaries in IrAl (CsCl type): symmetric tilt about [1-10]", "The resistance of the Σ51 (117)[1-10] symmetric tilt boundary in cubic conductors"], "method": "Landauer transmission at zero bias between two semi-infinite perfect crystals, from plane-wave PAW DFT in our DFT code, in r²SCAN, PBEsol, LAK (the meta-GGA of Lebeda, Aschebrock and Kümmel) and PBEsol+SOC (with spin–orbit coupling), all on one structure. The junction's potential comes from a slab of 232 atoms, with about 15 Å or more of each crystal, k-points that span 57 Å or more, Fermi–Dirac occupations at 300 K and no search for lower electronic states. Each crystal's potential comes from a bulk run of its own. The plane waves fade out smoothly around 570 eV in r²SCAN, 330 eV in PBEsol, 570 eV in LAK and 330 eV in PBEsol+SOC. The conductance per area, G, is averaged over the electrons' energies at 300 K, with the atoms at rest, and is summed over 740 inequivalent k-points in r²SCAN, which the program refined. With G₁ and G₂ the perfect crystals' ballistic conductances, the specific resistance is 1/G − (1/G₁ + 1/G₂)/2, a formula that takes the arriving electrons' directions to be randomised. 1 fΩ m² is 10⁻¹⁵ Ω m². In r²SCAN, PBEsol, LAK and PBEsol+SOC we left out the program's second self-consistent run, at 300 K and on refined k-points.", "structure_found_by": "The clean boundary is flat, ordered and at 0 K. 585 trials on interatomic potentials, ranked by the learned potential PET-MAD, proposed its forms, at the crystal's own composition. r²SCAN relaxed the best in a periodic bicrystal, whose boundaries are about 13 Å apart, and this is the lowest that ended soundly, or the simplest that ties with it. It was then set between two perfect crystals at r²SCAN's lattice, which were held at the offset of that bicrystal's grains, and r²SCAN relaxed the 19 Å between them again, in a slab with about 7 Å or more of each.", "tests": "On 15 ordered grain boundaries in 11 conductors, 25 Å of each crystal in the slab changed the resistance by at most 0.5%. Relaxing a region about 10 Å thicker around each of those boundaries changed its resistance by at most 2%. As a second code, SIESTA with TBtrans repeated 200 of our smaller ordered boundaries in PBEsol, on the same structures and by the same formula. Of those, 95 had a guest, and 183 were drawn at random. It gave no result on 2 more. Our DFT code's whole resistance differed from SIESTA's by a median 1.3%, and by at most 20%.", "lab_check": "We found no usable measurement of the resistance of a boundary or fault in such a compound. On elemental metals' clean boundaries this method missed its lab check, as in earlier studies, since real polycrystals resisted up to several times as much.", "doubts": ["Some of these results are doubtful; see the notes after them."], "results": {"r²SCAN": {"specific_resistance_fOhm_m2": 5.48, "conductance_per_fOhm_m2": 0.1162, "perfect_crystal's_ballistic_conductance_per_fOhm_m2": 0.32, "percent_of_channels_reflected": 63.6, "program's_estimate_of_the_k_sum's_error_in_the_conductance_percent": 0.7}, "PBEsol": {"specific_resistance_fOhm_m2": 4.74, "conductance_per_fOhm_m2": 0.1297, "perfect_crystal's_ballistic_conductance_per_fOhm_m2": 0.337, "percent_of_channels_reflected": 61.5, "program's_estimate_of_the_k_sum's_error_in_the_conductance_percent": 0.7}, "LAK": {"specific_resistance_fOhm_m2": 7.26, "conductance_per_fOhm_m2": 0.09312, "perfect_crystal's_ballistic_conductance_per_fOhm_m2": 0.287, "percent_of_channels_reflected": 67.6, "program's_estimate_of_the_k_sum's_error_in_the_conductance_percent": 0.7}, "PBEsol+SOC": {"specific_resistance_fOhm_m2": 5.64, "conductance_per_fOhm_m2": 0.1137, "perfect_crystal's_ballistic_conductance_per_fOhm_m2": 0.318, "percent_of_channels_reflected": 64.2, "program's_estimate_of_the_k_sum's_error_in_the_conductance_percent": 0.8}}, "range_across_methods_as_percent_of_their_mean": 43.5, "resistivity_that_one_such_boundary_across_a_line_every_10_nm_would_add_uOhm_cm": {"r²SCAN": 54.8, "PBEsol": 47.4, "LAK": 72.6, "PBEsol+SOC": 56.4}, "copper_calculated_likewise": {"boundary": "Σ5 (210)[001] symmetric tilt boundary", "specific_resistance_fOhm_m2": {"r²SCAN": 0.142, "PBEsol": 0.14, "LAK": 0.146}, "this_boundary's_over_that": {"r²SCAN": 39, "PBEsol": 34, "LAK": 50}}, "the_boundary": {"about": "In r²SCAN, for the clean boundary in the periodic bicrystal. A bond joins unlike atoms within 3.24 Å. An atom is disturbed if its neighbours lie, as a root mean square, over a tenth of the shortest bond from their places in either grain.", "lattice_constants_A": [2.994, 2.994, 2.994], "energy_J_m2": 1.319, "excess_volume_A3_per_A2": 0.41, "repeat's_area_A2": 64.0, "the_boundary's_plane_is": "no mirror or glide plane", "disturbed_atoms_per_nm2": 34.4, "net_bonds_missing_per_nm2": 9.4, "shortest_distances_A": {"bicrystal": {"Al–Al": 2.59, "Al–Ir": 2.43, "Ir–Ir": 2.71}, "bulk": {"Al–Al": 2.99, "Al–Ir": 2.59, "Ir–Ir": 2.99}}}, "its_electrons": {"method": "r²SCAN", "percent_reflected_at_0.15_eV_below_the_Fermi_level_at_it_and_0.15_eV_above": [58, 64, 68], "least_and_most_Bader_charge_e": {"between_the_crystals": {"Al": [2.06, 2.33], "Ir": [-3.06, -1.97]}, "in_the_lower_crystal": {"Al": 2.33, "Ir": -2.32}}}, "structure": {"repeat_in_the_plane_A": [[4.2336, 0.0, 0.0], [2.1168, 15.1169, 0.0]], "lower_crystal": {"fills_the_heights_below_A": 3.55, "vectors_A": [[4.2336, 0.0, 0.0], [2.1168, 15.1169, 0.0], [2.1168, 2.0749, 0.4192]], "atoms_A": [["Ir", 4.234, 2.526, 4.703], ["Al", 4.234, 4.304, 6.589]]}, "atoms_between_A": [["Al", 4.234, 4.886, 3.66], ["Ir", 2.117, 13.494, 3.865], ["Al", 2.117, 6.957, 4.077], ["Ir", 2.117, 0.459, 4.278], ["Al", 4.234, 9.034, 4.496], ["Ir", 4.234, 2.522, 4.72], ["Al", 2.117, 11.115, 4.915], ["Ir", 2.117, 4.587, 5.128], ["Al", 4.234, 13.198, 5.33], ["Ir", 4.234, 6.66, 5.526], ["Al", 4.234, 0.156, 5.766], ["Ir", 2.117, 8.727, 5.949], ["Al", 2.117, 2.227, 6.208], ["Ir", 4.234, 10.801, 6.365], ["Al", 4.234, 4.29, 6.63], ["Ir", 2.117, 12.897, 6.757], ["Al", 2.117, 6.338, 7.039], ["Ir", 4.234, 14.978, 7.193], ["Al", 4.234, 8.406, 7.443], ["Ir", 4.234, 1.916, 7.673], ["Al", 2.117, 10.492, 7.848], ["Ir", 2.117, 3.997, 8.068], ["Al", 4.234, 12.604, 8.243], ["Ir", 4.234, 6.063, 8.482], ["Al", 2.117, 14.661, 8.729], ["Ir", 2.117, 8.082, 8.9], ["Al", 2.117, 1.614, 9.169], ["Ir", 4.234, 10.156, 9.281], ["Al", 4.234, 3.725, 9.595], ["Ir", 2.117, 12.286, 9.602], ["Al", 2.117, 5.765, 10.146], ["Ir", 4.234, 14.382, 10.161], ["Al", 4.234, 7.753, 10.477], ["Ir", 4.234, 1.254, 10.647], ["Al", 2.117, 9.743, 10.757], ["Ir", 2.117, 3.363, 10.941], ["Al", 4.234, 12.057, 11.035], ["Ir", 4.234, 5.485, 11.533], ["Al", 2.117, 14.088, 11.981], ["Ir", 2.117, 7.434, 12.152], ["Al", 2.117, 0.852, 12.245], ["Ir", 4.234, 9.549, 12.228], ["Ir", 2.117, 11.63, 12.28], ["Al", 4.234, 3.138, 12.357], ["Al", 4.234, 11.753, 13.586], ["Ir", 2.117, 3.022, 13.691], ["Al", 2.117, 9.546, 13.711], ["Ir", 4.234, 0.916, 13.753], ["Al", 4.234, 7.369, 13.729], ["Al", 2.117, 5.487, 14.039], ["Ir", 4.234, 14.071, 14.375], ["Al", 4.234, 3.441, 14.97], ["Ir", 2.117, 11.958, 14.973], ["Ir", 4.234, 9.818, 15.198], ["Al", 2.117, 1.255, 15.371], ["Ir", 2.117, 7.74, 15.465], ["Al", 2.117, 14.364, 15.726], ["Ir", 4.234, 5.769, 15.887], ["Al", 4.234, 12.291, 16.288], ["Ir", 2.117, 3.685, 16.451], ["Al", 2.117, 10.129, 16.635], ["Ir", 4.234, 1.599, 16.843], ["Al", 4.234, 8.058, 16.984], ["Ir", 4.234, 14.661, 17.329], ["Al", 2.117, 6.041, 17.374], ["Ir", 2.117, 12.582, 17.77], ["Al", 4.234, 4.022, 17.839], ["Ir", 4.234, 10.464, 18.12], ["Al", 2.117, 1.931, 18.291], ["Ir", 2.117, 8.397, 18.51], ["Al", 2.117, 14.956, 18.735], ["Ir", 4.234, 6.356, 18.944], ["Al", 4.234, 12.867, 19.173], ["Ir", 2.117, 4.292, 19.357], ["Al", 2.117, 10.784, 19.566], ["Ir", 4.234, 2.218, 19.782], ["Al", 4.234, 8.708, 19.977], ["Ir", 2.117, 0.146, 20.229], ["Al", 2.117, 6.647, 20.395], ["Ir", 2.117, 13.177, 20.65], ["Al", 4.234, 4.589, 20.815], ["Ir", 4.234, 11.089, 21.045], ["Al", 2.117, 2.519, 21.24], ["Ir", 2.117, 9.022, 21.457], ["Al", 4.234, 0.44, 21.67], ["Ir", 4.234, 6.957, 21.886], ["Al", 4.234, 13.474, 22.095], ["Ir", 2.117, 4.88, 22.288]], "upper_crystal": {"fills_the_heights_above_A": 22.408, "vectors_A": [[-4.2336, 0.0, 0.0], [-2.1168, -15.1169, 0.0], [-2.1168, -2.0749, 0.4192]], "atoms_A": [["Ir", 2.117, 12.591, 17.692], ["Al", 2.117, 10.813, 19.579]]}}, "notes_on_the_results": {"doubts": ["In r²SCAN and LAK: a crystal's potential in the slab strays from its bulk's by over 0.15 eV somewhere, so the slab may be too short.", "In the transmission's longer slab r²SCAN leaves a force of 0.26 eV/Å on a relaxed atom."]}, "run_times": ["r²SCAN relaxation between two leads, in our DFT code (154 atoms): 145 s on 32 vCPUs (AMD EPYC).", "r²SCAN transmission in our DFT code (232 atoms): 17,455 s on 32 vCPUs (Intel Xeon).", "PBEsol transmission in our DFT code (232 atoms): 3,404 s on 32 vCPUs (AMD EPYC).", "LAK transmission in our DFT code, in which at least one calculation stopped for want of memory (232 atoms): 1,150 s on 32 vCPUs (AMD EPYC 9755).", "LAK transmission in our DFT code (232 atoms): 614 s on one H100.", "PBEsol+SOC transmission in our DFT code (232 atoms): 2,206 s on one H100."]}